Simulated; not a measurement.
{"formula": "TmCoGe2", "space_group": "Cmcm", "property": "electric field gradients and quadrupole couplings", "method": {"name": "r²SCAN", "program": "our DFT code", "known_error": "In our tests on 74 crystals, 83 quadrupole couplings of various elements lay typically 10% from the measured ones, and within 25% four times in five, though small ones can be far off."}, "notes": ["The gradients are for atoms at rest. Vzz is the tensor's principal value of largest size. A coupling is the size of eQVzz/h, for the isotope's tabulated quadrupole moment Q (Stone, IAEA, INDC(NDS)-0833, 2021). A site's number counts its element's sites in the structure's order.", "In our tests on five metals of lanthanides with 4f in the core, each relaxed in both codes, our DFT code's and VASP's gradients at atoms other than the lanthanide and Pt differed by up to a quarter, and small ones and their asymmetries by more.", "Any hyperfine field from the 4f moments of Tm is left out.", "The remaining notes are on the crystal's structure and ground state.", "A real form can lie above another if it is made at high pressure or temperature. DFT can also misrank two forms, as r²SCAN puts rutile above anatase, and hcp Co above bcc.", "Tm is calculated as trivalent, with its 4f electrons held in the core, so their moment and levels are left out. Its PAW file is pslibrary's, regenerated with an added f projector that was set by agreement with VASP.", "r²SCAN puts the magnetic metals Cr, Fe and Co too low in energy beside many of their compounds, so one that has been made can seem unstable, most of all where that element is among its competing phases."], "caution": "Some of these results are doubtful; see the notes after them.", "values": {"sites": {"Tm": {"Vzz_1e21_V_per_m2": null}, "Co": {"Vzz_1e21_V_per_m2": 0.36, "asymmetry": 0.49, "Vzz_axis": "along a", "isotope": "59Co", "quadrupole_coupling_size_MHz": 3.66, "highest_NQR_line_MHz": 0.765}, "Ge1": {"Vzz_1e21_V_per_m2": 8.21, "asymmetry": 0.59, "isotope": "73Ge", "quadrupole_coupling_size_MHz": 38.9, "highest_NQR_line_MHz": 6.3}, "Ge2": {"Vzz_1e21_V_per_m2": -5.48, "asymmetry": 0.09, "isotope": "73Ge", "quadrupole_coupling_size_MHz": 26.0, "highest_NQR_line_MHz": 4.32}}}, "structure": {"cell": {"a": 4.06, "b": 16.468, "c": 4.076}, "sites": [["Tm", "4c", 0, 0.111, 0.25], ["Co", "4c", 0, 0.3206, 0.25], ["Ge", "4c", 0, 0.4557, 0.25], ["Ge", "4c", 0, 0.7493, 0.25]], "relaxed_in": "r²SCAN", "starting_structure": "a calculated one from the Materials Project"}, "ground_state": {"method": "r²SCAN", "program": "our DFT code", "energy_above_hull_meV_per_atom": 34, "magnetic_order_without_4f_moments": "none"}, "notes_on_the_results": {"notes": ["In 10²¹ V/m², Vzz comes out as +7.74 (asymmetry 0.15) at Tm. That isn't given as a value, since the 4f electrons are frozen as a round shell, which leaves out their own gradient.", "At Co, a coarser mesh of k-points changes the gradient by 14%.", "By Löwdin's projections, Co's d orbitals hold 8.06 electrons, and dxy + dx²−y² − (dxz + dyz)/2 − dz² is +0.01, with z along the axis of Vzz. These counts move charge from anions to cations, so they compare only between sites with like neighbours, and to about 0.03 electron. A positive imbalance makes Vzz more positive, but uneven p orbitals, which aren't counted, often outweigh it.", "At Ge1 and Ge2, a coarser mesh of k-points may change the gradient by up to a quarter, or by 0.04 × 10²¹ V/m² where it is small.", "The remaining notes are on the crystal's structure and ground state.", "Another structure of this formula, one from Alexandria in space group Immm, lies 25 meV per atom below the crystal."]}, "run_times": {"this_property": ["Our DFT code, r²SCAN single point with electric field gradients, 2 runs (8 atoms): 16 s (1,440 k-points) and 24 s (2,940 k-points) on 16 vCPUs (AMD EPYC).", "Our DFT code, r²SCAN single point (8 atoms, 630 k-points): 42 s on 4 vCPUs (AMD EPYC).", "Together these used 13 vCPU-minutes."]}}